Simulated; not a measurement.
{"formula": "In4I3Cl", "space_group": "Cmmm", "property": "band gap", "method": {"name": "HSE06, without phonons or spin–orbit coupling, but for the values that name the coupling", "program": "dft", "known_error": "In our tests on 31 oxides and halides of Zn, Cd, Ga, In, Ge, Sn or Sb, HSE06's gap was nearly always narrower than the measured one, by 0.55 eV on average."}, "notes": ["The change that spin–orbit coupling makes to the gap is from HSE06 made self-consistent with it.", "Coordinates of k are in the reciprocal axes of the conventional cell."], "values": {"band_gap_eV": 1.27, "gap_type": "indirect", "valence_top_at": "zone-boundary point k = (0, 1, 0.5)", "conduction_bottom_at": "Γ", "least_direct_gap_eV": 1.31, "least_direct_gap_at": "zone-boundary point k = (0, 1, 0.5)", "band_gap_with_spin_orbit_eV": 1.2, "least_direct_gap_with_spin_orbit_eV": 1.24}, "structure": {"cell": {"a": 9.399, "b": 13.495, "c": 4.835}, "sites": [["In", "4g", 0.2304, 0, 0], ["In", "4j", 0, 0.235, 0.5], ["I", "2c", 0.5, 0, 0.5], ["I", "4e", 0.25, 0.25, 0], ["Cl", "2d", 0, 0, 0.5]], "relaxed_in": "r²SCAN+rVV10", "starting_structure": "a calculated one from the Alexandria database"}, "ground_state": {"method": "r²SCAN+rVV10", "program": "dft", "energy_above_hull_meV_per_atom": 82, "band_gap_eV": 0.92, "band_gap_with_spin_orbit_eV": 0.86, "magnetic_order": "none"}, "run_times": {"this_property": ["HSE06 single point with band energies, 2 runs (8 atoms): 11 s (12 k-points, bands at 1 k-point) and 29 s (54 k-points, bands at 2 k-points) on 16 vCPUs (Intel Xeon).", "HSE06+SOC single point with band energies (8 atoms, 12 k-points, bands at 1 k-point): 62 s on 16 vCPUs (Intel Xeon).", "Together these used 27 vCPU-minutes."]}}